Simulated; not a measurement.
{"formula": "BaCoF4", "space_group": "I4/mcm", "property": "band gap and magnetic moments under pressure", "method": {"name": "r²SCAN+U (U = 2.3 eV on Co), from cells of slightly less and more volume with the shape and atoms relaxed, at 0 K", "program": "dft", "known_error": "In our tests of r²SCAN on nine mostly stiff crystals without moments, the gap's dE/d ln V was on average 1.0 eV from the measured one and its dE/dP 7 meV per GPa, though a soft crystal's error per GPa can be many times that, and those tests say nothing of a magnet's slopes."}, "notes": ["The remaining notes are on the crystal's structure and ground state.", "In our tests on five chlorides and bromides, the gap in r²SCAN with a U was up to 1.5 eV too narrow. We have tested no fluoride, whose gap may be several eV too narrow.", "r²SCAN+U can choose the wrong magnetic order, or give one to a crystal that really has none."], "caution": "Some of these results are doubtful; see the notes after them.", "structure": {"cell": {"a": 5.964, "c": 11.25}, "sites": [["Ba", "4a", 0, 0, 0.25], ["Co", "4d", 0, 0.5, 0], ["F", "16l", 0.1672, 0.6672, 0.12]], "relaxed_in": "r²SCAN+U (U = 2.3 eV on Co)", "starting_structure": "a calculated one from the Alexandria database"}, "values": {"gap_slope_with_pressure_meV_per_GPa": 3.6, "gap_slope_with_log_volume_eV": -0.21, "least_direct_gap_slope_with_log_volume_eV": -0.21, "log_moment_slope_with_log_volume": 0.0, "hydrostatic_bulk_modulus_GPa": 59.5}, "ground_state": {"method": "r²SCAN+U", "program": "dft", "energy_above_hull_meV_per_atom": 111, "band_gap_eV": 3.77, "magnetic_order": "ferromagnetic", "kind_of_order_is_decided_in_this_method": false}, "notes_on_the_results": {"notes": ["With 2% less and more volume (steps of 0.02 in ln V), and the shape and atoms relaxed, in the same magnetic order, the pressure changes by +1.24 and −1.14 GPa, which is a bulk modulus of 59.5 GPa. Each 1% of volume changes a by 0.44% and c by 0.12%.", "The r²SCAN+U gap changes by +4 meV when squeezed and by −5 meV when stretched, so dE/d ln V is −0.21 eV and dE/dP is 3.6 meV per GPa.", "The gap stays direct, so the least direct gap has nearly the same slope.", "The integral of the spin density's size, which is 0.51 μB per atom, changes by −0.01% when squeezed and by +0.01% when stretched, so d ln m/d ln V is 0.00. The net moment doesn't change.", "A small strain leads to a lower energy, so the structure may be unstable, and these results are for it with its symmetry kept.", "A slope of under 1 eV in the volume is within the method's error, so even its sign is unsure.", "The remaining notes are on the crystal's structure and ground state.", "Another structure of this formula, a measured one (COD 4103704) in space group Cmc2_1, lies 109 meV per atom below the crystal.", "The magnetic order is undecided, since the lowest states are too close to rank with confidence.", "The gap depends on the order: in r²SCAN+U and on the same k-points, another state, with opposed spins and no net moment, has a gap that is 0.10 eV wider."]}, "run_times": {"this_property": ["r²SCAN+U relaxation in a fixed cell, 5 runs (12 atoms, 200 k-points, spin-polarised): from 13 s (1 step) to 28 s (3 steps) on 16 vCPUs (Intel Xeon), summing to 96 s.", "r²SCAN+U single point with band energies, 3 runs (12 atoms, 200 k-points, bands at 37 k-points, spin-polarised): 13 to 23 s each on 16 vCPUs (Intel Xeon), summing to 50 s.", "Together these used 39 vCPU-minutes."]}}